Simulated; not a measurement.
{"formula": "C6H6BiCl4N3", "space_group": "P-1", "property": "relaxed structure and formation energy", "method": {"name": "r²SCAN+rVV10", "program": "dft", "known_error": "On molecular and organic crystals with hydrogen in our tests, none with a Hubbard U, it put 14 formation energies 0.1 eV per atom below their measured enthalpies, and made volumes 5% too small, on average. Its competing phases and elements may have used any of our builds. Put on one zero, their energies agreed within 0.13 meV per atom in nine of ten, but about one magnetic run in fifty ended in another state."}, "notes": ["The values with spin–orbit coupling rest on a further run, with no atom moved. All the others leave it out. In our tests on four compounds of Pb, formation energies lay 0.12 eV per atom below measured enthalpies on average without the coupling, and 0.03 below with it.", "The hull is built from a list of measured and predicted phases of these elements, in the same method. Most of those were relaxed by a learned potential and then loosely by DFT, which in a few left the potential's cell as it was.", "Without spin–orbit coupling, which lowers free atoms of Tl, Pb, Bi and Po, the cohesive energy is too high.", "The formation energy leaves out zero-point energy, which matters with so much hydrogen, and in our tests those of compounds rich in N–H bonds lay 0.06 to 0.19 eV per atom below their measured enthalpies.", "An organic compound can lie far above the hull and still keep, since its bonds change only over high barriers.", "The groups are judged by their atoms' distances, and leave out bonds to metals.", "A label such as C1 counts that element's sites, in the structure's order.", "Our list of phases has no other structure of this formula, so none was compared."], "caution": "Some of these results are doubtful; see the notes after them.", "structure": {"cell": {"a": 7.289, "b": 8.014, "c": 10.21, "alpha": 83.65, "beta": 79.38, "gamma": 84.69}, "sites": [["Bi", "2i", 0.2155, 0.0814, 0.0887], ["C", "2i", 0.1753, 0.3673, 0.639], ["C", "2i", 0.2025, 0.3987, 0.498], ["C", "2i", 0.2178, 0.4801, 0.7199], ["C", "2i", 0.2722, 0.5451, 0.4313], ["C", "2i", 0.2905, 0.6271, 0.6526], ["C", "2i", 0.3158, 0.6592, 0.5126], ["N", "2i", 0.3549, 0.7634, 0.6937], ["N", "2i", 0.3908, 0.8114, 0.4864], ["N", "2i", 0.415, 0.8733, 0.5945], ["H", "2i", 0.1182, 0.2504, 0.6848], ["H", "2i", 0.1651, 0.3048, 0.4405], ["H", "2i", 0.1966, 0.4568, 0.8279], ["H", "2i", 0.2914, 0.5697, 0.3233], ["H", "2i", 0.3598, 0.7886, 0.7886], ["H", "2i", 0.4323, 0.8778, 0.3957], ["Cl", "2i", 0.0545, 0.0298, 0.3315], ["Cl", "2i", 0.0936, 0.7702, 1.0002], ["Cl", "2i", 0.3267, 0.3624, 0.1187], ["Cl", "2i", 0.4707, 0.0934, 0.8289]], "relaxed_in": "r²SCAN+rVV10", "before_relaxation": {"source": "a measured one from the Crystallography Open Database", "space_group": "P-1", "cell": {"a": 7.418, "b": 8.256, "c": 10.19, "alpha": 82.38, "beta": 79.92, "gamma": 84.86}, "sites": [["Bi", "2i", 0.2175, 0.0833, 0.0873], ["C", "2i", 0.1768, 0.3756, 0.6407], ["C", "2i", 0.2082, 0.4043, 0.4994], ["C", "2i", 0.213, 0.4862, 0.7194], ["C", "2i", 0.2781, 0.5474, 0.4312], ["C", "2i", 0.2859, 0.6305, 0.6524], ["C", "2i", 0.3183, 0.6625, 0.5123], ["N", "2i", 0.3445, 0.763, 0.6941], ["N", "2i", 0.3905, 0.8105, 0.4857], ["N", "2i", 0.4086, 0.8724, 0.5936], ["H", "2i", 0.1286, 0.2754, 0.6828], ["H", "2i", 0.1805, 0.323, 0.4496], ["H", "2i", 0.1899, 0.466, 0.8146], ["H", "2i", 0.298, 0.5675, 0.336], ["H", "2i", 0.3403, 0.775, 0.7791], ["H", "2i", 0.422, 0.8599, 0.4039], ["Cl", "2i", 0.0612, 0.0335, 0.327], ["Cl", "2i", 0.0874, 0.7756, 0.9966], ["Cl", "2i", 0.3256, 0.3532, 0.111], ["Cl", "2i", 0.4741, 0.0844, 0.8258]]}}, "values": {"formation_energy_eV_per_atom": -0.314, "energy_above_hull_meV_per_atom": 212, "cohesive_energy_eV_per_atom": 4.44, "band_gap_eV": 3.1, "gap_is_direct": false, "least_direct_gap_eV": 3.17, "density_g_per_cm3": 2.69, "volume_Å3_per_atom": 14.53, "magnetic_order": "none", "formation_energy_with_spin_orbit_eV_per_atom": -0.294, "band_gap_with_spin_orbit_eV": 3.07, "least_direct_gap_with_spin_orbit_eV": 3.14, "covalent_groups_of_non_metals_per_formula_unit": {"C6H6N3": 1}, "dimensions_of_bonding": 1, "is_polar": false, "nearest_neighbours_Å": {"N–H": 1.02, "C–H": 1.08, "N–N": 1.31, "C–N": 1.36, "H–Cl": 2.26, "Bi–Cl": 2.53}, "neighbours": {"Bi": "6 Cl at 2.53 to 3.01 Å [BiCl₆ octahedron, uneven bonds, angles 81 to 98°]", "C1, C2, C3 and C4": "1 H at 1.08 to 1.09 Å and 2 C at 1.38 to 1.41 Å (C–C–C 115 to 123°)", "C5 and C6": "1 N at 1.36 Å and 2 C at 1.39 to 1.41 Å", "N1 and N2": "1 H at 1.02 Å, 1 N at 1.31 Å and 1 C at 1.36 Å (N–N–C 113°)", "N3": "2 N at 1.31 Å (106° apart)", "H1, H2, H3 and H4": "1 C at 1.08 to 1.09 Å", "H5": "1 N at 1.02 Å, facing 1 Cl at 2.62 Å (N–H···Cl 128°)", "H6": "1 N at 1.02 Å, facing 1 Cl at 2.26 Å (N–H···Cl 155°)", "Cl1 and Cl3": "1 Bi at 2.53 to 2.55 Å", "Cl2": "1 H at 2.62 Å (bonded to another atom) and 2 Bi at 2.71 and 3.01 Å (Bi–Cl–Bi 97°)", "Cl4": "1 H at 2.26 Å (bonded to another atom) and 2 Bi at 2.79 and 2.94 Å (Bi–Cl–Bi 99°)"}, "lowest_mixture_of_other_formulas": [{"formula": "NH4Cl", "space_group": "P-43m", "share_of_atoms": 0.45, "formation_energy_eV_per_atom": -0.706, "structure_is_from": "the Materials Project"}, {"formula": "C", "share_of_atoms": 0.3}, {"formula": "BiCl3", "space_group": "Cmc2_1", "share_of_atoms": 0.167, "formation_energy_eV_per_atom": -1.23, "structure_is_from": "our own calculations"}, {"formula": "N2", "space_group": "P4_2/mnm", "share_of_atoms": 0.075, "formation_energy_eV_per_atom": -0.047, "structure_is_from": "the Materials Project"}, {"formula": "Bi", "share_of_atoms": 0.008}], "energy_above_that_mixture_meV_per_atom": 212}, "measured": ["Measured at 200 K: a = 7.418 Å, b = 8.256 Å, c = 10.190 Å, α = 82.38°, β = 79.92° and γ = 84.86° (CrystEngComm, 2008; COD 7201710). The relaxed volume is 4.4% smaller. In the measured cell, the relaxed fractional coordinates put every atom but H within 0.12 Å of its measured place, and every H within 0.24 Å. A measured place of H is often rough, above all where it was found with X-rays, which hardly see H and put it too near the atom that it is bonded to.", "Measured: volume 15.19 Å³/atom (200 K, diffraction)."], "notes_on_the_results": {"notes": ["DFT reaches this structure both by itself and after a learned potential has taken the relaxation's first steps. No distortion of lower symmetry was looked for, except any that an order of spins or orbitals brings, so the crystal may be unstable against one.", "Through its 6 Cl, Bi shares edges with 2 Bi. That count leaves out C and N.", "The strongest bonds, judged by their lengths, form chains and separate C₆H₆N₃ groups, and the shortest contact between those is H–Cl at 2.26 Å. Between atoms other than H it is N–N at 2.85 Å.", "The formation energy is relative to rhombohedral Bi, graphite, N₂ molecules, H₂ molecules and Cl₂ molecules.", "The relaxed crystal is itself among the listed phases, and the Materials Project or the COD lists a sample in its space group.", "No moments survive from a start with parallel spins.", "The band gap is indirect, from the zone-boundary point k = (0, 0.5, 0.5) to the zone-boundary point k = (0.5, 0, 0). The least direct gap lies at a point near k = (0.29, 0, −0.01). Here k is in the reciprocal axes of the conventional cell.", "Spin–orbit coupling narrows the gap in r²SCAN+rVV10 little, if at all. In our tests on such compounds of Pb, Bi or Po, that gap was typically 20 to 30% narrower than HSE06's, which may itself be too wide."]}, "run_times": {"relaxation_and_ground_state": ["The learned potential PET-MAD, first guess at the structure, which DFT may not use (40 atoms): 26 s on 4 vCPUs (AMD EPYC).", "r²SCAN+rVV10 single point, 3 runs (40 atoms): from 6 s (12 k-points) to 13 s (18 k-points, spin-polarised) on 16 vCPUs (AMD EPYC), summing to 27 s.", "r²SCAN+rVV10 relaxation, 4 runs (40 atoms): from 10 s (18 k-points, 2 steps) to 47 s (12 k-points, 11 steps) on 16 vCPUs, summing to 1.7 min.", "r²SCAN+rVV10 single point with band energies, 3 runs (40 atoms, 18 k-points): from 10 s (bands at 15 k-points) to 19 s (bands at 59 k-points) on 16 vCPUs (AMD EPYC), summing to 45 s.", "r²SCAN+rVV10+SOC single point with band energies (40 atoms, 12 k-points, bands at 14 k-points): 19 s on 16 vCPUs (AMD EPYC).", "Together these used 53 vCPU-minutes."]}}